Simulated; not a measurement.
{"formula": "NaAcRuH6", "space_group": "P3m1", "property": "band gap", "method": {"name": "HSE06, without phonons or spin–orbit coupling, but for the values that name the coupling", "program": "dft", "known_error": "In our tests on 13 compounds of Ru, Rh or Os without moments, to which it gave under 2.3 eV, HSE06's gap was always wider than the measured one, by 0.35 eV on average."}, "notes": ["If this gap lies between the filled and the empty d levels of Ru, excitations within that shell can absorb light far below it.", "The change that spin–orbit coupling makes to the gap is from HSE06 made self-consistent with it."], "values": {"band_gap_eV": 2.56, "gap_type": "direct", "valence_top_at": "H", "conduction_bottom_at": "H", "least_direct_gap_eV": 2.56, "band_gap_with_spin_orbit_eV": 2.53, "least_direct_gap_with_spin_orbit_eV": 2.53}, "structure": {"cell": {"a": 5.049, "c": 4.564}, "sites": [["Na", "1a", 0, 0, 0], ["Ac", "1b", "1/3", "2/3", 0.4866], ["Ru", "1c", "2/3", "1/3", 0.1815], ["H", "3d", 0.5028, 0.4972, 0.9699], ["H", "3d", 0.8252, 0.1748, 0.3979]], "relaxed_in": "r²SCAN", "starting_structure": "a calculated one from the Alexandria database"}, "ground_state": {"method": "r²SCAN", "program": "dft", "energy_above_hull_meV_per_atom": 0, "band_gap_eV": 1.6, "band_gap_with_spin_orbit_eV": 1.57, "magnetic_order": "none"}, "run_times": {"this_property": ["HSE06 single point with band energies (9 atoms, 5×5×5 k-mesh, bands at 5 k-points): 19 s on 16 vCPUs (AMD EPYC).", "HSE06 single point (9 atoms, 48 k-points): 6 s on 16 vCPUs (AMD EPYC).", "HSE06+SOC single point (9 atoms, 48 k-points): 96 s on 16 vCPUs (AMD EPYC).", "Together these used 32 vCPU-minutes."]}}